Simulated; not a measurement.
{"formula": "CuAgSn4", "space_group": "C2/c", "property": "orbital make-up of the electronic states", "method": {"name": "r²SCAN, with Löwdin's projections of the states", "program": "our DFT code", "known_error": "In our tests on 61 crystals, our DFT code and VASP agreed within 0.05 eV on a centre and 1 point on a share nine times in ten, but another choice of orbitals often changes a share by 10 to 60% of itself, and typically moves a centre by 0.1 eV, or by 0.3 for an early metal's d and 0.7 for a metal's p."}, "notes": ["Our DFT code projects the states on free atoms' orbitals, made orthogonal by Löwdin's method, and our own script averages over energy, so counts and shares are approximate.", "A shell's centre is the mean energy of the middle 80% of its filled states, over all its element's atoms, and its marks are the means around their 10% and 90% points. Its count includes its share of the bonds, so a formally empty shell has one too.", "Energies are from the Fermi level, and states are counted down to −12 eV, or −17 for Sn 5s and Sn 5p. A shell may have gaps between its marks, so its centre is a mean and needn't be a level. Weight in a distant band can pull a mark far out, and the centre too.", "Densities of states are of both spins, and are converged to about 5%, except beside narrow peaks and in dips. Those at the Fermi level are averaged over about 0.1 eV, so beside a steep edge they take in its tail.", "The rest of the states lies in shells that aren't named, such as most elements' outer s, or in no orbital, as between the atoms. Most metals' empty p shells aren't projected on, so their neighbours' counts and shares take in part of that weight.", "These states are calculated without spin–orbit coupling, which would split Sn 5p.", "The remaining notes are on the crystal's structure and ground state.", "r²SCAN puts grey tin, the reference for Sn, about 0.1 eV per atom too far below white tin, the metal (against the real difference in Mehl et al., arXiv:2010.07168). So a metal's formation energy can be about 0.1 eV too high for each Sn atom, as our fit to measured intermetallics also finds, with a wide scatter. That changes its energy above the hull only where elemental Sn is a competing phase."], "caution": "The crystal's structure or ground state is in some doubt; see the notes after the results.", "values": {"filled_shells": {"Cu 3d": {"electrons_per_atom": 9.7, "centre_eV": -3.62, "lower_mark_eV": -4.6, "upper_mark_eV": -2.7}, "Ag 4d": {"electrons_per_atom": 9.8, "centre_eV": -5.19, "lower_mark_eV": -6.0, "upper_mark_eV": -4.4}, "Sn 5s": {"electrons_per_atom": 1.7, "centre_eV": -6.83, "lower_mark_eV": -10.0, "upper_mark_eV": -1.9}, "Sn 5p": {"electrons_per_atom": 2.5, "centre_eV": -3.29, "lower_mark_eV": -8.1, "upper_mark_eV": -0.6}}, "states_at_the_fermi_level_per_eV_per_atom": 0.39, "mean_states_per_eV_per_atom_in_ranges_from_the_fermi_level": {"−1.5 to 0 eV": 0.41, "−0.3 to 0 eV": 0.4, "0 to 0.3 eV": 0.38, "0 to 1.5 eV": 0.42}, "shares_at_the_fermi_level_percent": {"Sn 5p": 71, "Sn 5s": 13, "Cu 3d": 4, "Ag 4d": 2, "the rest": 10}, "states_at_the_fermi_level_per_eV_per_atom_of_its_element": {"Cu 3d": 0.089, "Ag 4d": 0.056, "Sn 5s": 0.077, "Sn 5p": 0.41}}, "structure": {"cell": {"a": 8.655, "b": 15.46, "c": 5.221, "beta": 125.11}, "sites": [["Cu", "4e", 0, 0.0084, 0.25], ["Ag", "4e", 0, 0.3006, 0.25], ["Sn", "8f", 0.1384, 0.152, 0.643], ["Sn", "8f", 0.1806, 0.4341, 0.7062]], "relaxed_in": "r²SCAN", "starting_structure": "a calculated one from the Alexandria database"}, "ground_state": {"method": "r²SCAN", "program": "our DFT code", "energy_above_hull_meV_per_atom": 165, "magnetic_order": "none"}, "notes_on_the_results": {"notes": ["Within 1.5 eV of the Fermi level the density of states, per eV and atom and averaged over about 0.1 eV, is highest (0.52) at −1.40 eV. Within 1.5 eV of the Fermi level it is lowest (0.34) at −0.80 eV.", "The remaining notes are on the crystal's structure and ground state.", "The crystal's relaxation moved far from the starting structure."]}, "run_times": {"this_property": ["Our DFT code, r²SCAN single point with density of states (12 atoms, 7×7×7 k-mesh, 13×13×13 k-mesh for the density of states): 2.1 min on 16 vCPUs (Intel Xeon)."]}}